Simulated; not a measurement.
{"formula": "NaZn(OH)3·3H2O", "space_group": "P-1", "property": "effective masses", "method": {"name": "r²SCAN+rVV10 without spin–orbit coupling or phonons, as the bare bands' conductivity masses, averaged over each edge's carriers at 300 K", "program": "The DFT code and BoltzTraP2 26.3.1", "known_error": "We have no test on bands as narrow as its holes', whose masses depend strongly on the functional, and whose real carriers often hop as small polarons, while in our tests the electrons' masses of 12 semiconductors were 8% off HSE06's."}, "notes": ["A carrier's mass is the harmonic mean over directions.", "The distance to the next band is the least at one k-point, among the states within 0.1 eV of the edge.", "Values are capped at 50 mₑ. A heavier mass is only rough, and the interpolation's noise can make it far too light.", "Coordinates of k are in the reciprocal axes of the conventional cell.", "The remaining notes are on the crystal's structure and ground state.", "A crystal with this formula and space group has been made, but this one began from another, predicted structure, and needn't have the same arrangement of atoms.", "The gap in r²SCAN+rVV10 is typically 20 to 30% too narrow, by our tests."], "structure": {"cell": {"a": 3.275, "b": 7.987, "c": 11.036, "alpha": 83.93, "beta": 80.75, "gamma": 85.69}, "sites": [["Na", "2i", 0.0825, 0.2142, 0.2263], ["Zn", "2i", 0.4053, 0.5869, 0.3268], ["O", "2i", 0.1317, 0.9774, 0.1228], ["O", "2i", 0.0842, 0.5467, 0.6501], ["O", "2i", 0.2887, 0.7705, 0.4336], ["O", "2i", 0.3588, 0.6625, 0.9066], ["O", "2i", 0.5017, 0.6639, 0.149], ["O", "2i", 0.5246, 0.1005, 0.3626], ["H", "2i", 0.0059, 0.8121, 0.4291], ["H", "2i", 0.1206, 0.0289, 0.9111], ["H", "2i", 0.1272, 0.6187, 0.5722], ["H", "2i", 0.2532, 0.8611, 0.1348], ["H", "2i", 0.2085, 0.3134, 0.8715], ["H", "2i", 0.4115, 0.6699, 0.9906], ["H", "2i", 0.414, 0.8585, 0.5618], ["H", "2i", 0.4589, 0.9819, 0.3821], ["H", "2i", 0.4109, 0.5424, 0.893]], "relaxed_in": "r²SCAN+rVV10", "starting_structure": "a calculated one from the Alexandria database"}, "values": {"electron_mass_mₑ": 0.52, "electron_masses_by_direction_mₑ": {"at 5° from a": 0.46, "at 10° from the normal to the ac plane": 0.55, "at 13° from c": 0.56}, "electron_density_of_states_mass_mₑ": 0.51, "effective_density_of_conduction_states_at_300_K_per_cm3": 9.2e+18, "conduction_bottom_at": "Γ", "distance_to_the_next_conduction_band_eV": 1.35, "hole_mass_mₑ": 5.4, "hole_masses_by_direction_mₑ": {"at 21° from a": 2.7, "at 3° from [1−10]": 6.0, "normal to the ab plane": "over 50"}, "hole_density_of_states_mass_mₑ": 5.5, "effective_density_of_valence_states_at_300_K_per_cm3": 3.2e+20, "valence_top_at": "zone-boundary point k = (0, 0, 0.5)", "distance_to_the_next_valence_band_eV": 0.03}, "ground_state": {"method": "r²SCAN+rVV10", "program": "dft", "energy_above_hull_meV_per_atom": 8, "magnetic_order": "none"}, "notes_on_the_results": {"notes": ["Holes, whose edge lies at the zone-boundary point k = (0, 0, 0.5): 2.73 mₑ at 21° from a, 6.02 at 3° from [1−10] and 52 normal to the ab plane, with a harmonic mean of 5.43. Their density-of-states mass, with all bands and valleys, is 5.48 mₑ. At the edge's own wavevector, the next band lies 0.05 eV lower. Among the states within 0.1 eV of the edge, that vertical distance falls to about 0.03 eV."]}, "run_times": {"this_property": ["r²SCAN+rVV10 single point with band energies, 5 runs (34 atoms, 32 k-points): from 13 s (bands at 320 k-points) to 18 s (bands at 252 k-points) on 16 vCPUs (Intel Xeon), summing to 73 s.", "BoltzTraP2, band interpolation and Boltzmann transport (34 atoms, 6 bands, 557 irreducible k-points): 8 s on 4 vCPUs (Intel Xeon).", "Together these used 20 vCPU-minutes."]}}